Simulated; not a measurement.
{"formula": "K3CaMg2H9", "space_group": "P-3m1", "property": "effective masses", "method": {"name": "r²SCAN without spin–orbit coupling or phonons, as the bare bands' conductivity masses, averaged over each edge's carriers at 300 K", "program": "The DFT code and BoltzTraP2 26.3.1", "known_error": "In our tests against HSE06 with spin–orbit coupling, r²SCAN's mean masses were 8% off for the electrons of 12 semiconductors and 13% off for the holes of nine, which were mostly too light."}, "notes": ["A carrier's mass is the harmonic mean over directions.", "The distance to the next band is the least at one k-point, among the states within 0.1 eV of the edge.", "Coordinates of k are in the reciprocal axes of the conventional cell.", "The remaining notes are on the crystal's structure and ground state.", "The gap in r²SCAN is typically 20 to 30% too narrow, by our tests."], "caution": "Some of these results are doubtful; see the notes after them.", "structure": {"cell": {"a": 5.842, "c": 7.199}, "sites": [["K", "1a", 0, 0, 0], ["K", "2d", "1/3", "2/3", 0.3213], ["Ca", "1b", 0, 0, 0.5], ["Mg", "2d", "1/3", "2/3", 0.8389], ["H", "3e", 0.5, 0, 0], ["H", "6i", 0.1758, 0.8242, 0.6819]], "relaxed_in": "r²SCAN", "starting_structure": "a calculated one from the Alexandria database"}, "values": {"electron_mass_mₑ": 0.59, "electron_masses_by_direction_mₑ": {"in the ab plane": 0.58, "along c": 0.61}, "electron_density_of_states_mass_mₑ": 1.2, "effective_density_of_conduction_states_at_300_K_per_cm3": 3.5e+19, "conduction_bottom_at": "M", "distance_to_the_next_conduction_band_eV": 0.92, "hole_mass_mₑ": 2.9, "hole_masses_by_direction_mₑ": {"in the ab plane": 2.9, "along c": 3.1}, "hole_density_of_states_mass_mₑ": 11, "effective_density_of_valence_states_at_300_K_per_cm3": 9.2e+20, "valence_top_at": "near k = (0.39, 0, 0.28)", "distance_to_the_next_valence_band_eV": 0.17}, "ground_state": {"method": "r²SCAN", "program": "dft", "energy_above_hull_meV_per_atom": 25, "magnetic_order": "none"}, "notes_on_the_results": {"notes": ["HSE06 puts the valence top at L, so the holes' masses may differ from these."]}, "run_times": {"this_property": ["r²SCAN single point with band energies, 2 runs (15 atoms, 4×4×4 k-mesh): 7 s (bands at 38 k-points) and 7 s (bands at 1 k-point) on 4 vCPUs (Intel Xeon).", "r²SCAN single point with band energies, 4 runs (15 atoms, 4×4×4 k-mesh): from 7 s (bands at 258 k-points) to 11 s (bands at 320 k-points) on 16 vCPUs (Intel Xeon), summing to 36 s.", "BoltzTraP2, band interpolation and Boltzmann transport (15 atoms, 3 bands, 489 irreducible k-points): 4 s on 4 vCPUs (Intel Xeon).", "Together these used 11 vCPU-minutes."]}}